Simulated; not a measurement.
{"formula": "KSbCl6", "space_group": "C2/c", "property": "refractive index and optical absorption", "method": {"name": "r²SCAN+rVV10 by independent particles, moved to HSE06's gap, without excitons, local fields, phonons or spin–orbit coupling", "program": "dft", "known_error": "In our tests on 54 crystals with direct gaps over 1.2 eV, it missed the refractive index measured below the gap by 3% on average, while Abbe numbers were about a quarter too high, and absorption near the edge was often only half the measured."}, "notes": ["If p, d or f levels of Sb form a band edge, spin–orbit coupling mixes them, which can brighten a weak or forbidden transition, though not one that parity forbids.", "The onsets share the error of HSE06's gap. In our tests on 31 oxides and halides of Zn, Cd, Ga, In, Ge, Sn or Sb, HSE06's gap was nearly always narrower than the measured one, by 0.55 eV on average.", "The remaining notes are on the crystal's structure and ground state.", "The gap of a halide in r²SCAN+rVV10 is typically 25 to 35% too narrow, by our tests."], "caution": "The crystal's structure or ground state is in some doubt; see the notes after the results.", "structure": {"cell": {"a": 9.74, "b": 9.008, "c": 10.451, "beta": 90.98}, "sites": [["K", "4e", 0, 0.5242, 0.25], ["Sb", "4c", 0.25, 0.25, 0], ["Cl", "8f", 0.0188, 0.1922, 0.9422], ["Cl", "8f", 0.1962, 0.2286, 0.2223], ["Cl", "8f", 0.1938, 0.4906, 0.5025]], "relaxed_in": "r²SCAN+rVV10", "starting_structure": "a calculated one from the Alexandria database"}, "values": {"refractive_index_at_long_wavelengths": 1.77, "electronic_permittivity": 3.15, "refractive_index_at_589_nm": 1.82, "refractive_index_at_589_nm_by_polarisation": {"at 4° from c": 1.81, "along b": 1.83, "nearly perpendicular to the bc plane": 1.83}, "birefringence_at_long_wavelengths": 0.015, "birefringence_at_589_nm": 0.021, "abbe_number": 21, "onset_of_direct_absorption_at_1_per_μm_eV": 3.52, "onset_above_band_gap_eV": 0.24, "onset_of_direct_absorption_at_10_per_μm_eV": 3.79, "direct_absorption_at_589_nm_per_μm": 0, "efficiency_of_an_ideal_solar_cell_0.5_μm_thick_by_direct_absorption_percent": 1.2}, "ground_state": {"method": "r²SCAN+rVV10", "program": "dft", "energy_above_hull_meV_per_atom": 0, "magnetic_order": "none"}, "notes_on_the_results": {"notes": ["Every transition is moved up by 0.90 eV, which makes the least direct gap 3.30 eV, as in HSE06. The band gap in HSE06 is 3.28 eV, and without phonons nothing is absorbed between the two.", "The transition across r²SCAN+rVV10's least direct gap, at Γ, is forbidden or nearly so: its Kane energy 2|p|²/m is under 0.01 eV. The first transition at that point whose mean Kane energy is 1 eV or more lies 0.28 eV higher.", "The polarisations' onsets lie close together: their spread, from where one reaches 1 per μm to where all do, is 0.06 eV.", "Up to 10 eV, the mean ε₂, smoothed by 0.1 eV, has peaks of 1.6 at 4.1 eV, 7.5 at 7.5 eV and 5.0 at 8.9 eV.", "The remaining notes are on the crystal's structure and ground state.", "The crystal's relaxation moved far from the starting structure."]}, "run_times": {"this_property": ["HSE06 single point with band energies (16 atoms, 30 k-points, bands at 4 k-points): 20 s on 32 vCPUs (Intel Xeon).", "r²SCAN+rVV10 single point with independent-particle optics (16 atoms, 36 k-points, 18-point k-mesh for the optics, 148 bands, k·p interpolation between the k-points): 1.8 min on 4 vCPUs (Intel Xeon).", "r²SCAN+rVV10 single point with independent-particle optics (16 atoms, 36 k-points, 1 k-point for the optics, 30 empty bands): 59 s on 4 vCPUs (Intel Xeon).", "Together these used 22 vCPU-minutes."]}}